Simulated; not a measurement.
{"material": "amorphous Hf₀.₅Sr₀.₅O₁.₂₉N₀.₁₄ on GaN", "family": "amorphous insulators on GaN and silicon carbide", "design": {"channel": "GaN", "host": "Hf", "guest": "Sr", "share": 0.5, "nitrogen": 0.1}, "what": "one cell of amorphous Hf₀.₅Sr₀.₅O₁.₂₉N₀.₁₄", "formula": "Hf21Sr21N6O54", "method": "Quenched from the melt with the learned potential PET-MAD, which also gave the vibrations, and relaxed with its cell in r²SCAN (our DFT code). The gap with vibrations is from one snapshot, so its difference from the gap at rest is noisy. A gap is at Γ. It passes over one filled level for every 20 anions, and up to as many empty ones that are spread over fewer than ten atoms. The optical permittivity is from r²SCAN in VASP.", "check_against_measurements": {"summary": "Barriers for holes were compared with 18 photoemission values from three groups, mostly of simple oxides on GaN. A change of insulator within one group's values was 0.63 eV off, against 1.03 eV for predicting no change, but among the metal oxides alone it was hardly better than predicting no change. Barriers for electrons failed the same check (1.6 eV off, no better than no change), and oxynitrides, the interface's own dipole and the other properties are unchecked.", "properties": {"barrier for holes": {"bar": "missed, with an error in a change of 0.63 eV, where 0.5 was allowed and predicting no change gives 1.03", "least_change_taken_as_resolved": "0.65 eV"}}, "failed": {"barrier for electrons": "an error in a change of 1.63 eV, against a bar of 0.50 and 1.60 for predicting no change"}}, "known_limit": "Against 12 measured cases on GaN and SiC, ten of this method's conduction edges were within about 0.8 eV, as often high as low. MgO's was about 3 eV too low, and that of an oxide of Al and Ti 1.5 eV too high. So a change in the barrier for electrons between insulators was no better than predicting none.", "caveats": ["By our own rule, a cell is partly crystallised if its cations' strongest Bragg peak is over half a perfect crystal's. Glassy ones have 0.15 to 0.4 of it, and some lie between.", "The hybrid's gaps of these glasses can miss those of real films by about 2 eV either way. Silica's is 9.9 eV against a measured 8.9 (Afanas'ev and Stesmans, 2000), and MgO's barriers on GaN are 2.3 eV for holes and 0.1 for electrons, against a measured 1.2 and 2.8 (Supardan and colleagues, 2019)."], "quench_ps": 13.8, "partly_crystallised": false, "density_g_cm3": 6.351, "optical_permittivity_zz": 3.534, "gap_ev": {"r2scan": 3.249, "hse06": 4.001, "dielectric_dependent_pbe0": 4.976, "dielectric_dependent_pbe0_with_vibrations": 5.0}, "cations": {"Hf": {"anions_around": 5.381, "median_bond_angstrom": 2.076}, "Sr": {"anions_around": 5.667, "median_bond_angstrom": 2.539}}, "largest_force_left_ev_angstrom": 0.051, "structure_from_learned_potential": {"lattice_angstrom": [[11.953, 0.0, 0.0], [0.0, 11.953, 0.0], [0.0, 0.0, 11.953]], "sites_fractional": [["Sr", 0.0847, 0.393, 0.8313], ["O", 0.2158, 0.3948, 0.6834], ["Sr", 0.5905, 0.0478, 0.7764], ["O", 0.6345, 0.7593, 0.3792], ["Sr", 0.3793, 0.2364, 0.4274], ["O", 0.4651, 0.7485, 0.9293], ["N", 0.7196, 0.2761, 0.9837], ["O", 0.2391, 0.9018, 0.5757], ["O", 0.2978, 0.4037, 0.3306], ["Sr", 0.3636, 0.09, 0.0254], ["Hf", 0.8458, 0.5413, 0.7321], ["Hf", 0.1478, 0.5032, 0.3401], ["O", 0.6951, 0.7751, 0.6474], ["O", 0.3628, 0.9683, 0.3872], ["Hf", 0.0597, 0.8812, 0.963], ["O", 0.2746, 0.1146, 0.565], ["O", 0.701, 0.0116, 0.5904], ["Hf", 0.1082, 0.2533, 0.2489], ["Sr", 0.8682, 0.8253, 0.7474], ["O", 0.5061, 0.1227, 0.566], ["O", 0.1906, 0.1494, 0.3473], ["O", 0.997, 0.1611, 0.1788], ["Sr", 0.333, 0.7385, 0.5209], ["Sr", 0.2941, 0.8052, 0.8124], ["Hf", 0.8177, 0.9463, 0.0446], ["O", 0.4857, 0.4007, 0.0281], ["Hf", 0.677, 0.8603, 0.5136], ["Hf", 0.653, 0.1464, 0.4689], ["O", 0.6949, 0.5053, 0.643], ["O", 0.2044, 0.2166, 0.109], ["O", 0.882, 0.5721, 0.1223], ["O", 0.246, 0.5889, 0.2246], ["N", 0.9471, 0.03, 0.9796], ["O", 0.8108, 0.5101, 0.3612], ["Sr", 0.0212, 0.7356, 0.4793], ["Hf", 0.3934, 0.559, 0.3227], ["O", 0.9228, 0.6535, 0.6447], ["Hf", 0.4958, 0.8682, 0.3357], ["Hf", 0.1903, 0.0015, 0.4356], ["Sr", 0.7948, 0.7146, 0.2577], ["Sr", 0.1165, 0.0384, 0.7034], ["O", 0.017, 0.6051, 0.3178], ["Hf", 0.8272, 0.6474, 0.9784], ["N", 0.5128, 0.9138, 0.1649], ["O", 0.1568, 0.1805, 0.8529], ["Sr", 0.5691, 0.6569, 0.7392], ["Sr", 0.2383, 0.8003, 0.2021], ["Hf", 0.8756, 0.0301, 0.5525], ["Hf", 0.5731, 0.8196, 0.0299], ["O", 0.1547, 0.7616, 0.0244], ["O", 0.5148, 0.1729, 0.1135], ["O", 0.4041, 0.9681, 0.7433], ["O", 0.5386, 0.4345, 0.8064], ["O", 0.9694, 0.2672, 0.9722], ["O", 0.0907, 0.867, 0.8057], ["O", 0.4992, 0.8631, 0.5257], ["O", 0.6499, 0.2437, 0.7498], ["O", 0.1244, 0.8778, 0.3465], ["N", 0.7592, 0.0739, 0.1459], ["O", 0.6939, 0.7159, 0.0739], ["O", 0.6584, 0.3149, 0.5087], ["O", 0.8983, 0.7952, 0.9507], ["Sr", 0.3253, 0.2344, 0.7314], ["Hf", 0.5654, 0.305, 0.9181], ["O", 0.5341, 0.5133, 0.2667], ["Sr", 0.639, 0.5538, 0.4456], ["O", 0.4371, 0.56, 0.4812], ["O", 0.0319, 0.3685, 0.3702], ["Sr", 0.8672, 0.3474, 0.4998], ["Sr", 0.3043, 0.3899, 0.1105], ["O", 0.9073, 0.0487, 0.7125], ["O", 0.3954, 0.7325, 0.3205], ["Sr", 0.9236, 0.0122, 0.2963], ["O", 0.0395, 0.0237, 0.5101], ["O", 0.1775, 0.9936, 0.013], ["O", 0.8287, 0.3319, 0.2013], ["O", 0.621, 0.9888, 0.3711], ["O", 0.8844, 0.8652, 0.1707], ["O", 0.9051, 0.3885, 0.7031], ["O", 0.2056, 0.5755, 0.4818], ["Hf", 0.3157, 0.4972, 0.606], ["Hf", 0.5931, 0.3664, 0.6567], ["O", 0.5767, 0.1959, 0.3259], ["O", 0.739, 0.6316, 0.841], ["Sr", 0.8441, 0.2221, 0.8081], ["N", 0.8247, 0.1506, 0.4533], ["Hf", 0.3973, 0.9948, 0.5816], ["O", 0.8489, 0.8738, 0.4737], ["Hf", 0.9176, 0.4639, 0.248], ["Hf", 0.0859, 0.1441, 0.9989], ["Sr", 0.3948, 0.5442, 0.9035], ["Hf", 0.8424, 0.218, 0.0806], ["N", 0.3514, 0.6262, 0.7052], ["O", 0.6704, 0.9226, 0.9437], ["O", 0.222, 0.4738, 0.9551], ["O", 0.9377, 0.5542, 0.8853], ["Hf", 0.6011, 0.0715, 0.2063], ["O", 0.4321, 0.3644, 0.604], ["O", 0.0902, 0.4178, 0.1826], ["Sr", 0.0911, 0.5777, 0.0517], ["Sr", 0.6166, 0.3529, 0.1844], ["O", 0.4607, 0.1816, 0.8756]]}, "structure_after_r2scan": {"lattice_angstrom": [[11.872, 0.231, 0.021], [0.231, 11.88, -0.096], [0.021, -0.096, 12.123]], "sites_fractional": [["Sr", 0.0853, 0.3954, 0.8328], ["O", 0.215, 0.403, 0.6859], ["Sr", 0.6024, 0.0533, 0.7799], ["O", 0.6424, 0.7557, 0.3832], ["Sr", 0.3766, 0.2343, 0.4277], ["O", 0.4624, 0.7545, 0.9304], ["N", 0.7164, 0.2643, 0.9761], ["O", 0.251, 0.9079, 0.5968], ["O", 0.2969, 0.3976, 0.3239], ["Sr", 0.3696, 0.0827, 0.01], ["Hf", 0.8441, 0.544, 0.73], ["Hf", 0.1438, 0.4989, 0.3358], ["O", 0.7004, 0.7863, 0.6559], ["O", 0.3676, 0.9635, 0.3989], ["Hf", 0.0585, 0.8812, 0.9635], ["O", 0.2735, 0.1163, 0.5655], ["O", 0.6998, 0.015, 0.5891], ["Hf", 0.1137, 0.2462, 0.2456], ["Sr", 0.8765, 0.8264, 0.7513], ["O", 0.504, 0.1286, 0.5671], ["O", 0.188, 0.1371, 0.3459], ["O", 0.9991, 0.1606, 0.1777], ["Sr", 0.3211, 0.7439, 0.5061], ["Sr", 0.2954, 0.8178, 0.7977], ["Hf", 0.8138, 0.944, 0.0496], ["O", 0.4906, 0.4082, 0.0234], ["Hf", 0.6801, 0.86, 0.5181], ["Hf", 0.6511, 0.1502, 0.4718], ["O", 0.6937, 0.514, 0.6385], ["O", 0.2069, 0.2079, 0.1047], ["O", 0.8814, 0.5661, 0.1166], ["O", 0.2424, 0.5877, 0.2255], ["N", 0.9422, 0.0324, 0.9888], ["O", 0.8104, 0.5045, 0.3556], ["Sr", 0.0195, 0.7248, 0.4802], ["Hf", 0.3907, 0.553, 0.3196], ["O", 0.9236, 0.6511, 0.6453], ["Hf", 0.5016, 0.8624, 0.3378], ["Hf", 0.1951, 0.0003, 0.4474], ["Sr", 0.8032, 0.7134, 0.2577], ["Sr", 0.1147, 0.039, 0.7091], ["O", 0.0099, 0.6021, 0.3123], ["Hf", 0.8282, 0.6467, 0.976], ["N", 0.513, 0.9114, 0.1709], ["O", 0.158, 0.1823, 0.8519], ["Sr", 0.5667, 0.6695, 0.7377], ["Sr", 0.2411, 0.7985, 0.206], ["Hf", 0.8757, 0.027, 0.5544], ["Hf", 0.571, 0.8209, 0.0317], ["O", 0.1474, 0.7626, 0.0356], ["O", 0.4934, 0.1707, 0.1286], ["O", 0.4183, 0.978, 0.7479], ["O", 0.5407, 0.4496, 0.8031], ["O", 0.9671, 0.2662, 0.9693], ["O", 0.0855, 0.8635, 0.8065], ["O", 0.5023, 0.8562, 0.5309], ["O", 0.65, 0.2525, 0.7446], ["O", 0.1535, 0.8529, 0.3787], ["N", 0.7516, 0.0753, 0.1499], ["O", 0.6986, 0.7219, 0.076], ["O", 0.658, 0.3199, 0.5086], ["O", 0.8974, 0.7956, 0.9523], ["Sr", 0.3277, 0.2384, 0.7279], ["Hf", 0.5683, 0.3153, 0.9076], ["O", 0.5335, 0.505, 0.2659], ["Sr", 0.6364, 0.5501, 0.4402], ["O", 0.4287, 0.5568, 0.4761], ["O", 0.0317, 0.3634, 0.3639], ["Sr", 0.8694, 0.3491, 0.4973], ["Sr", 0.3131, 0.3764, 0.1055], ["O", 0.9042, 0.047, 0.7135], ["O", 0.4029, 0.7275, 0.316], ["Sr", 0.9091, 0.0249, 0.2953], ["O", 0.0414, 0.0208, 0.5162], ["O", 0.1808, 0.9915, 0.9947], ["O", 0.8244, 0.3285, 0.1899], ["O", 0.6203, 0.9875, 0.3736], ["O", 0.8864, 0.8677, 0.1746], ["O", 0.9045, 0.3885, 0.7004], ["O", 0.1947, 0.5729, 0.479], ["Hf", 0.3098, 0.5045, 0.6051], ["Hf", 0.5916, 0.3772, 0.6544], ["O", 0.5734, 0.198, 0.3311], ["O", 0.7357, 0.6319, 0.8431], ["Sr", 0.846, 0.2276, 0.8048], ["N", 0.825, 0.1494, 0.456], ["Hf", 0.405, 0.9951, 0.5876], ["O", 0.8521, 0.8718, 0.476], ["Hf", 0.9151, 0.4553, 0.2393], ["Hf", 0.0884, 0.1446, 0.9965], ["Sr", 0.3873, 0.5528, 0.9], ["Hf", 0.8412, 0.2089, 0.0724], ["N", 0.3478, 0.635, 0.7002], ["O", 0.6637, 0.9267, 0.9504], ["O", 0.2245, 0.4682, 0.9578], ["O", 0.9401, 0.5554, 0.88], ["Hf", 0.5921, 0.0704, 0.2132], ["O", 0.4305, 0.37, 0.6052], ["O", 0.0904, 0.4126, 0.1803], ["Sr", 0.093, 0.5769, 0.0584], ["Sr", 0.6138, 0.3438, 0.1789], ["O", 0.4632, 0.1931, 0.876]]}, "run_times": ["r²SCAN and HSE06 on the channel's crystal in our DFT code (4 atoms): 11 s on 16 vCPUs (Intel Xeon).", "melt, quench and vibrations of the glass with PET-MAD, 6 runs (102 atoms): 2,044 to 2,172 s each on 4 vCPUs (AMD EPYC).", "r²SCAN relaxation of the glass in our DFT code, 6 runs (102 atoms): 205 to 390 s each on 16 vCPUs (AMD EPYC, Intel Xeon).", "levels of the glass in our DFT code, once with HSE06 and twice with dielectric-dependent PBE0, 6 runs (102 atoms): 421 to 715 s each on 16 vCPUs (AMD EPYC).", "melt and quench of the insulator on the channel with PET-MAD, 10 runs (283 atoms): 630 to 1,562 s each on 16 vCPUs (AMD EPYC).", "r²SCAN relaxation of the stack in our DFT code, 10 runs (373 atoms): 557 to 1,647 s each on 16 vCPUs (Intel Xeon)."]}